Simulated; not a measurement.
{"formula": "LaCuGa2Si", "space_group": "Imm2", "property": "orbital make-up of the electronic states", "method": {"name": "r²SCAN, with Löwdin's projections of the states", "program": "our DFT code", "known_error": "In our tests on 61 crystals, our DFT code and VASP agreed within 0.05 eV on a centre and 1 point on a share nine times in ten, but another choice of orbitals often changes a share by 10 to 60% of itself, and typically moves a centre by 0.1 eV, or by 0.3 for an early metal's d and 0.7 for a metal's p."}, "notes": ["Our DFT code projects the states on free atoms' orbitals, made orthogonal by Löwdin's method, and our own script averages over energy, so counts and shares are approximate.", "A shell's centre is the mean energy of the middle 80% of its filled states, over all its element's atoms, and its marks are the means around their 10% and 90% points. Its count includes its share of the bonds, so a formally empty shell has one too.", "Energies are from the Fermi level, and states are counted down to −12 eV, or −17 for La 5d, Ga 4s, Ga 4p and Si 3p. A shell may have gaps between its marks, so its centre is a mean and needn't be a level. Weight in a distant band can pull a mark far out, and the centre too.", "Densities of states are of both spins, and are converged to about 5%, except beside narrow peaks and in dips. Those at the Fermi level are averaged over about 0.1 eV, so beside a steep edge they take in its tail.", "The rest of the states lies in shells that aren't named, such as most elements' outer s, or in no orbital, as between the atoms. Most metals' empty p shells aren't projected on, so their neighbours' counts and shares take in part of that weight.", "The d shell of La is wide enough to take in part of the neighbours' states, so its weight in the filled states and at the Fermi level can be too high.", "The f shell of La is empty in the free atom, so its count is mixed in from other states, and its weight in the filled states and at the Fermi level depends much on the projection."], "structure": {"cell": {"a": 4.244, "b": 4.304, "c": 10.15}, "sites": [["La", "2a", 0, 0, 0], ["Cu", "2b", 0, 0.5, 0.2432], ["Ga", "2a", 0, 0, 0.3793], ["Ga", "2b", 0, 0.5, 0.7485], ["Si", "2a", 0, 0, 0.6207]], "relaxed_in": "r²SCAN", "starting_structure": "a calculated one from the Alexandria database"}, "values": {"filled_shells": {"La 5d": {"electrons_per_atom": 2.2, "centre_eV": -2.98, "lower_mark_eV": -8.2, "upper_mark_eV": -0.7}, "La 4f": {"electrons_per_atom": 0.2, "centre_eV": -1.83, "lower_mark_eV": -5.3, "upper_mark_eV": -0.2}, "Cu 3d": {"electrons_per_atom": 9.7, "centre_eV": -3.62, "lower_mark_eV": -4.3, "upper_mark_eV": -2.6}, "Ga 4s": {"electrons_per_atom": 1.0, "centre_eV": -7.47, "lower_mark_eV": -10.4, "upper_mark_eV": -2.7}, "Ga 4p": {"electrons_per_atom": 2.2, "centre_eV": -3.82, "lower_mark_eV": -8.6, "upper_mark_eV": -1.1}, "Si 3p": {"electrons_per_atom": 2.9, "centre_eV": -3.73, "lower_mark_eV": -7.2, "upper_mark_eV": -1.2}}, "states_at_the_fermi_level_per_eV_per_atom": 0.25, "mean_states_per_eV_per_atom_in_ranges_from_the_fermi_level": {"−1.5 to 0 eV": 0.31, "−0.3 to 0 eV": 0.23, "0 to 0.3 eV": 0.25, "0 to 1.5 eV": 0.48}, "shares_at_the_fermi_level_percent": {"Ga 4p": 24, "La 5d": 23, "Si 3p": 17, "La 4f": 10, "Ga 4s": 7, "Cu 3d": 6, "the rest": 13}, "states_at_the_fermi_level_per_eV_per_atom_of_its_element": {"La 5d": 0.29, "La 4f": 0.12, "Cu 3d": 0.069, "Ga 4s": 0.046, "Ga 4p": 0.15, "Si 3p": 0.21}}, "ground_state": {"method": "r²SCAN", "program": "our DFT code", "energy_above_hull_meV_per_atom": 51, "magnetic_order": "none"}, "notes_on_the_results": {"notes": ["Within 1.5 eV of the Fermi level the density of states, per eV and atom and averaged over about 0.1 eV, is highest (0.89) at the upper end of that range. Within 1.5 eV of the Fermi level it is lowest (0.21) at −0.25 eV."]}, "run_times": {"this_property": ["Our DFT code, r²SCAN single point with density of states (5 atoms, 9×9×9 k-mesh, 17×17×17 k-mesh for the density of states): 23 s on 16 vCPUs (AMD EPYC)."]}}